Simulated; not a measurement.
{"series": "dissociative adsorption, as the site changes (reaction: NH₃(g) → NH₂* + H*; crystal: Ge; face: (001)-2×1; cover of the other sites: none; site's atoms: Ge and Sn)", "what_changes": "the site", "about": "These values are gathered from the members' own records, and the series may have further members that aren't given here. A pair of members is compared in the methods that have both. The methods disagree on it if two put it in opposite orders, each by more than any stated margin, and it's otherwise too close to tell if one is within that margin. Signs are counted likewise. A percentage is null where the mean size is within the margin. Agreement between methods doesn't show that they're right.", "quantities": [{"quantity": "the barrier from the lowest earlier minimum on the surface to the saddle, in eV", "methods_and_checks": ["Plane-wave PAW DFT on slabs in the DFT code, with no zero-point terms. A learned potential proposed the structures, r²SCAN+rVV10 converged them, and any other method is a single point on those. This sort of step missed our check against measurements. Against 3 measured activation energies of hydrides' and HCl's sticking on Si(001) and Ge(001), with zero-point terms added and the lowest of our mechanisms for each, r²SCAN+rVV10 was off by 0.33 eV on average (98% of their mean size), and too low in each. On the same structures the error was 0.26 eV (77%) in HSE06-D3(BJ), 0.21 eV (62%) in rev-vdW-DF2, 0.19 eV (57%) in RPBE. An apparent activation energy of sticking is only a rough measure of the saddle's energy from the gas. RPBE has no dispersion term, so can put a state that dispersion binds, as it does a large adsorbed molecule, far too high. The methods' agreement is therefore also counted without it."], "members": [{"member": "at neighbouring atoms of two dimers in one row (bare Ge and bare Sn)", "r²SCAN+rVV10": 1.51, "HSE06-D3(BJ)": 1.67, "rev-vdW-DF2": 1.48, "RPBE": 1.55}, {"member": "at the two atoms of one dimer (bare Ge and bare Sn)", "r²SCAN+rVV10": 1.76, "HSE06-D3(BJ)": 1.89, "rev-vdW-DF2": 1.75, "RPBE": 1.81}], "agreement": {"margin": 0.03, "all methods but RPBE": {"on_each_member's_sign": {"agree": 2, "disagree": 0}, "on_each_pair's_order": {"agree": 1, "disagree": 0}}, "all methods": {"on_each_member's_sign": {"agree": 2, "disagree": 0}, "on_each_pair's_order": {"agree": 1, "disagree": 0}}, "HSE06-D3(BJ) against r²SCAN+rVV10": {"on_each_member's_sign": {"agree": 2, "disagree": 0}, "on_each_pair's_order": {"agree": 1, "disagree": 0}, "mean_difference": 0.145, "mean_absolute_difference_as_percent_of_the_mean_size": 8.9, "mean_absolute_difference_in_changes_between_members_as_percent_of_their_mean_size": 12.0}, "rev-vdW-DF2 against r²SCAN+rVV10": {"on_each_member's_sign": {"agree": 2, "disagree": 0}, "on_each_pair's_order": {"agree": 1, "disagree": 0}, "mean_difference": -0.02, "mean_absolute_difference_as_percent_of_the_mean_size": 1.2, "mean_absolute_difference_in_changes_between_members_as_percent_of_their_mean_size": 8.0}, "RPBE against r²SCAN+rVV10": {"on_each_member's_sign": {"agree": 2, "disagree": 0}, "on_each_pair's_order": {"agree": 1, "disagree": 0}, "mean_difference": 0.045, "mean_absolute_difference_as_percent_of_the_mean_size": 2.8, "mean_absolute_difference_in_changes_between_members_as_percent_of_their_mean_size": 4.0}}}, {"quantity": "the largest rise on the whole way from the reactants to the products, any desorption included, in eV", "methods_and_checks": ["Plane-wave PAW DFT on slabs in the DFT code, with no zero-point terms. A learned potential proposed the structures, r²SCAN+rVV10 converged them, and any other method is a single point on those. This sort of step missed our check against measurements. Against 3 measured activation energies of hydrides' and HCl's sticking on Si(001) and Ge(001), with zero-point terms added and the lowest of our mechanisms for each, r²SCAN+rVV10 was off by 0.33 eV on average (98% of their mean size), and too low in each. On the same structures the error was 0.26 eV (77%) in HSE06-D3(BJ), 0.21 eV (62%) in rev-vdW-DF2, 0.19 eV (57%) in RPBE. An apparent activation energy of sticking is only a rough measure of the saddle's energy from the gas. RPBE has no dispersion term, so can put a state that dispersion binds, as it does a large adsorbed molecule, far too high. The methods' agreement is therefore also counted without it."], "members": [{"member": "at neighbouring atoms of two dimers in one row (bare Ge and bare Sn)", "r²SCAN+rVV10": 1.51, "HSE06-D3(BJ)": 1.67, "rev-vdW-DF2": 1.48, "RPBE": 1.55}, {"member": "at the two atoms of one dimer (bare Ge and bare Sn)", "r²SCAN+rVV10": 1.76, "HSE06-D3(BJ)": 1.89, "rev-vdW-DF2": 1.75, "RPBE": 1.81}], "agreement": {"margin": 0.03, "all methods but RPBE": {"on_each_member's_sign": {"agree": 2, "disagree": 0}, "on_each_pair's_order": {"agree": 1, "disagree": 0}}, "all methods": {"on_each_member's_sign": {"agree": 2, "disagree": 0}, "on_each_pair's_order": {"agree": 1, "disagree": 0}}, "HSE06-D3(BJ) against r²SCAN+rVV10": {"on_each_member's_sign": {"agree": 2, "disagree": 0}, "on_each_pair's_order": {"agree": 1, "disagree": 0}, "mean_difference": 0.145, "mean_absolute_difference_as_percent_of_the_mean_size": 8.9, "mean_absolute_difference_in_changes_between_members_as_percent_of_their_mean_size": 12.0}, "rev-vdW-DF2 against r²SCAN+rVV10": {"on_each_member's_sign": {"agree": 2, "disagree": 0}, "on_each_pair's_order": {"agree": 1, "disagree": 0}, "mean_difference": -0.02, "mean_absolute_difference_as_percent_of_the_mean_size": 1.2, "mean_absolute_difference_in_changes_between_members_as_percent_of_their_mean_size": 8.0}, "RPBE against r²SCAN+rVV10": {"on_each_member's_sign": {"agree": 2, "disagree": 0}, "on_each_pair's_order": {"agree": 1, "disagree": 0}, "mean_difference": 0.045, "mean_absolute_difference_as_percent_of_the_mean_size": 2.8, "mean_absolute_difference_in_changes_between_members_as_percent_of_their_mean_size": 4.0}}}, {"quantity": "the saddle's energy from the gas, in eV", "methods_and_checks": ["Plane-wave PAW DFT on slabs in the DFT code, with no zero-point terms. A learned potential proposed the structures, r²SCAN+rVV10 converged them, and any other method is a single point on those. This sort of step missed our check against measurements. Against 3 measured activation energies of hydrides' and HCl's sticking on Si(001) and Ge(001), with zero-point terms added and the lowest of our mechanisms for each, r²SCAN+rVV10 was off by 0.33 eV on average (98% of their mean size), and too low in each. On the same structures the error was 0.26 eV (77%) in HSE06-D3(BJ), 0.21 eV (62%) in rev-vdW-DF2, 0.19 eV (57%) in RPBE. An apparent activation energy of sticking is only a rough measure of the saddle's energy from the gas. RPBE has no dispersion term, so can put a state that dispersion binds, as it does a large adsorbed molecule, far too high. The methods' agreement is therefore also counted without it."], "members": [{"member": "at neighbouring atoms of two dimers in one row (bare Ge and bare Sn)", "r²SCAN+rVV10": 0.3, "HSE06-D3(BJ)": 0.49, "rev-vdW-DF2": 0.49, "RPBE": 0.92}, {"member": "at the two atoms of one dimer (bare Ge and bare Sn)", "r²SCAN+rVV10": 0.5, "HSE06-D3(BJ)": 0.67, "rev-vdW-DF2": 0.72, "RPBE": 1.15}], "agreement": {"margin": 0.03, "all methods but RPBE": {"on_each_member's_sign": {"agree": 2, "disagree": 0}, "on_each_pair's_order": {"agree": 1, "disagree": 0}}, "all methods": {"on_each_member's_sign": {"agree": 2, "disagree": 0}, "on_each_pair's_order": {"agree": 1, "disagree": 0}}, "HSE06-D3(BJ) against r²SCAN+rVV10": {"on_each_member's_sign": {"agree": 2, "disagree": 0}, "on_each_pair's_order": {"agree": 1, "disagree": 0}, "mean_difference": 0.18, "mean_absolute_difference_as_percent_of_the_mean_size": 45.0, "mean_absolute_difference_in_changes_between_members_as_percent_of_their_mean_size": 10.0}, "rev-vdW-DF2 against r²SCAN+rVV10": {"on_each_member's_sign": {"agree": 2, "disagree": 0}, "on_each_pair's_order": {"agree": 1, "disagree": 0}, "mean_difference": 0.205, "mean_absolute_difference_as_percent_of_the_mean_size": 51.2, "mean_absolute_difference_in_changes_between_members_as_percent_of_their_mean_size": 15.0}, "RPBE against r²SCAN+rVV10": {"on_each_member's_sign": {"agree": 2, "disagree": 0}, "on_each_pair's_order": {"agree": 1, "disagree": 0}, "mean_difference": 0.635, "mean_absolute_difference_as_percent_of_the_mean_size": 158.8, "mean_absolute_difference_in_changes_between_members_as_percent_of_their_mean_size": 15.0}}}, {"quantity": "the adsorption energy, in eV", "methods_and_checks": ["Plane-wave PAW DFT on slabs in the DFT code, with no zero-point terms. A learned potential proposed the structures, r²SCAN+rVV10 converged them, and any other method is a single point on those. This sort of step missed our check against measurements. Against 3 measured activation energies of hydrides' and HCl's sticking on Si(001) and Ge(001), with zero-point terms added and the lowest of our mechanisms for each, r²SCAN+rVV10 was off by 0.33 eV on average (98% of their mean size), and too low in each. On the same structures the error was 0.26 eV (77%) in HSE06-D3(BJ), 0.21 eV (62%) in rev-vdW-DF2, 0.19 eV (57%) in RPBE. An apparent activation energy of sticking is only a rough measure of the saddle's energy from the gas. RPBE has no dispersion term, so can put a state that dispersion binds, as it does a large adsorbed molecule, far too high. The methods' agreement is therefore also counted without it."], "members": [{"member": "at neighbouring atoms of two dimers in one row (bare Ge and bare Sn)", "r²SCAN+rVV10": -1.21, "HSE06-D3(BJ)": -1.18, "rev-vdW-DF2": -0.99, "RPBE": -0.63}, {"member": "at the two atoms of one dimer (bare Ge and bare Sn)", "r²SCAN+rVV10": -1.26, "HSE06-D3(BJ)": -1.22, "rev-vdW-DF2": -1.03, "RPBE": -0.66}], "agreement": {"margin": 0.03, "all methods but RPBE": {"on_each_member's_sign": {"agree": 2, "disagree": 0}, "on_each_pair's_order": {"agree": 1, "disagree": 0}}, "all methods": {"on_each_member's_sign": {"agree": 2, "disagree": 0}, "on_each_pair's_order": {"agree": 0, "disagree": 0, "too_close_to_tell": 1}}, "HSE06-D3(BJ) against r²SCAN+rVV10": {"on_each_member's_sign": {"agree": 2, "disagree": 0}, "on_each_pair's_order": {"agree": 1, "disagree": 0}, "mean_difference": 0.035, "mean_absolute_difference_as_percent_of_the_mean_size": 2.8, "mean_absolute_difference_in_changes_between_members_as_percent_of_their_mean_size": 20.0}, "rev-vdW-DF2 against r²SCAN+rVV10": {"on_each_member's_sign": {"agree": 2, "disagree": 0}, "on_each_pair's_order": {"agree": 1, "disagree": 0}, "mean_difference": 0.225, "mean_absolute_difference_as_percent_of_the_mean_size": 18.2, "mean_absolute_difference_in_changes_between_members_as_percent_of_their_mean_size": 20.0}, "RPBE against r²SCAN+rVV10": {"on_each_member's_sign": {"agree": 2, "disagree": 0}, "on_each_pair's_order": {"agree": 0, "disagree": 0, "too_close_to_tell": 1}, "mean_difference": 0.59, "mean_absolute_difference_as_percent_of_the_mean_size": 47.8, "mean_absolute_difference_in_changes_between_members_as_percent_of_their_mean_size": 40.0}}}, {"quantity": "the reaction energy, in eV", "methods_and_checks": ["Plane-wave PAW DFT on slabs in the DFT code, with no zero-point terms. A learned potential proposed the structures, r²SCAN+rVV10 converged them, and any other method is a single point on those. This sort of step missed our check against measurements. Against 3 measured activation energies of hydrides' and HCl's sticking on Si(001) and Ge(001), with zero-point terms added and the lowest of our mechanisms for each, r²SCAN+rVV10 was off by 0.33 eV on average (98% of their mean size), and too low in each. On the same structures the error was 0.26 eV (77%) in HSE06-D3(BJ), 0.21 eV (62%) in rev-vdW-DF2, 0.19 eV (57%) in RPBE. An apparent activation energy of sticking is only a rough measure of the saddle's energy from the gas. RPBE has no dispersion term, so can put a state that dispersion binds, as it does a large adsorbed molecule, far too high. The methods' agreement is therefore also counted without it."], "members": [{"member": "at neighbouring atoms of two dimers in one row (bare Ge and bare Sn)", "r²SCAN+rVV10": -0.42, "HSE06-D3(BJ)": -0.3, "rev-vdW-DF2": -0.09, "RPBE": 0.25}, {"member": "at the two atoms of one dimer (bare Ge and bare Sn)", "r²SCAN+rVV10": -0.68, "HSE06-D3(BJ)": -0.58, "rev-vdW-DF2": -0.32, "RPBE": 0.03}], "agreement": {"margin": 0.03, "all methods but RPBE": {"on_each_member's_sign": {"agree": 2, "disagree": 0}, "on_each_pair's_order": {"agree": 1, "disagree": 0}}, "all methods": {"on_each_member's_sign": {"agree": 0, "disagree": 1, "too_close_to_tell": 1}, "on_each_pair's_order": {"agree": 1, "disagree": 0}}, "HSE06-D3(BJ) against r²SCAN+rVV10": {"on_each_member's_sign": {"agree": 2, "disagree": 0}, "on_each_pair's_order": {"agree": 1, "disagree": 0}, "mean_difference": 0.11, "mean_absolute_difference_as_percent_of_the_mean_size": 20.0, "mean_absolute_difference_in_changes_between_members_as_percent_of_their_mean_size": 7.7}, "rev-vdW-DF2 against r²SCAN+rVV10": {"on_each_member's_sign": {"agree": 2, "disagree": 0}, "on_each_pair's_order": {"agree": 1, "disagree": 0}, "mean_difference": 0.345, "mean_absolute_difference_as_percent_of_the_mean_size": 62.7, "mean_absolute_difference_in_changes_between_members_as_percent_of_their_mean_size": 11.5}, "RPBE against r²SCAN+rVV10": {"on_each_member's_sign": {"agree": 0, "disagree": 1, "too_close_to_tell": 1}, "on_each_pair's_order": {"agree": 1, "disagree": 0}, "mean_difference": 0.69, "mean_absolute_difference_as_percent_of_the_mean_size": 125.5, "mean_absolute_difference_in_changes_between_members_as_percent_of_their_mean_size": 15.4}}}]}